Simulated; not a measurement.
{"formula": "CoPdSb6", "space_group": "C2/m", "property": "Bader charges", "method": {"name": "r²SCAN+rVV10, with Bader's analysis of the density", "program": "our DFT code", "known_error": "In our tests on over 100 crystals, our DFT code's and VASP's mean charges of an element differed by 0.01 e in the median, and by about 0.3 e at most, in perchlorates, where our DFT code's match a calculation with all the electrons."}, "notes": ["Sites are numbered by element in the order of the structure's list, and are given only where an element's atoms differ by 0.05 e or more.", "A Bader charge is not an oxidation state: in a salt it's usually smaller, and in an alloy it also counts how the atoms share the space.", "Our own script averages the atoms' charges, and gives any maximum of the density on a bond between two like atoms of a non-metal or metalloid to those atoms.", "Electrons between the atoms, as in an electride, count as an atom's unless the density has a maximum there.", "The values leave out spin–orbit coupling.", "The remaining notes are on the crystal's structure and ground state.", "r²SCAN puts the magnetic metals Cr, Fe and Co too low in energy beside many of their compounds, so one that has been made can seem unstable, most of all where that element is among its competing phases."], "caution": "The crystal's structure or ground state is in some doubt; see the notes after the results.", "structure": {"cell": {"a": 13.007, "b": 9.226, "c": 9.25, "beta": 134.69}, "sites": [["Co", "4e", 0.25, 0.25, 0], ["Pd", "4f", 0.25, 0.25, 0.5], ["Sb", "4i", 0.1512, 0, 0.3039], ["Sb", "4i", 0.1702, 0, 0.0114], ["Sb", "8j", 0.0089, 0.3437, 0.8481], ["Sb", "8j", 0.1559, 0.1611, 0.666]], "relaxed_in": "r²SCAN+rVV10", "starting_structure": "a calculated one from the Alexandria database"}, "values": {"mean_charges_e": {"Co": -0.22, "Pd": -0.54, "Sb": 0.13}, "charges_of_unlike_sites_e": {"Sb1": 0.17, "Sb2": 0.08, "Sb3": 0.13, "Sb4": 0.13}, "mean_basin_volumes_Å3": {"Co": 13.8, "Pd": 19.9, "Sb": 27.1}}, "ground_state": {"method": "r²SCAN+rVV10", "program": "our DFT code", "energy_above_hull_meV_per_atom": 31, "magnetic_order": "ferromagnetic", "kind_of_order_is_decided_in_this_method": false}, "notes_on_the_results": {"notes": ["The remaining notes are on the crystal's structure and ground state.", "The magnetic order is undecided, since the lowest states are too close to rank with confidence. DFT often gives a metal weak moments that the real one lacks, so this one's may not be real."]}, "run_times": {"this_property": ["Our DFT code, r²SCAN+rVV10 single point with Bader charges (16 atoms, 252 k-points, spin-polarised): 3.9 min on 16 vCPUs (Intel Xeon)."]}}